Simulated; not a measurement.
{"formula": "AgNO3", "space_group": "R3c", "property": "point defect", "of": {"defect": "Co on Ag's site"}, "method": {"name": "r²SCAN supercell at one k-point, searched from several starting structures in PBEsol, corrected for its size, and set against HSE06's band edges", "program": "VASP 6.6.1, with our DFT code for the band edges and the permittivity, and pydefect 0.10.1 for the correction", "known_error": "Twenty-nine levels of Ti to Cu, nearly all in tetrahedral semiconductors, were 0.2 eV from measured ones on average, but both in gaps of over 3.5 eV were 0.8 too high; formation energies were 0.5 eV off for Schottky and Frenkel pairs, nearly all in halides, and a like calculation of neutral oxygen vacancies was 0.8 eV off."}, "notes": ["Charges from +4 to 0 were calculated, in a supercell of 60 atoms whose images lie 9.6 Å apart. There, at one mean-value k-point, away from Γ, VASP relaxed 26 defect structures with PBEsol, and then, with r²SCAN, the best at each charge that the defect held. A relaxation stops, often at its first step in the second functional, once it is predicted to gain under 4 meV more in the first or 8 meV in the second, and that gain is counted. One that runs out of steps may have up to 50 meV left. The size correction (after Kumagai and Oba) uses a static permittivity of 7.4 to 7.5 by axis.", "The remaining notes are on the crystal's structure and ground state.", "r²SCAN puts Cu's and Ag's filled d levels too high, so such a compound's gap is typically 0.8 to 1.5 eV too narrow, and can close."], "caution": "Some of these results are doubtful; see the notes after them.", "values": {"host_band_gap_eV": 3.58, "stable_charges": [2, 1, 0], "further_charges_may_be_stable": true, "transition_levels": [{"charges": "+2/+1", "above_valence_band_eV": 0.3, "below_conduction_band_eV": 3.28}, {"charges": "+1/0", "above_valence_band_eV": 2.48, "below_conduction_band_eV": 1.1}], "formation_energy_with_fermi_level_at_valence_band_top_eV": {"+2": 0.38, "+1": 0.68, "0": 3.16}, "formation_energy_with_fermi_level_in_mid_gap_eV": 2.47, "growth_for_these_energies": {"chemical_potentials_from_elements_at_0_K_eV": {"Co": -3.61, "Ag": -0.24}, "in_equilibrium_with": ["N₂ gas at 1000 K and 1 bar", "solid AgO from the Materials Project", "solid AgCoO₂ from the Materials Project"]}, "unpaired_electrons": {"+2": 0, "+1": 3, "0": 2}, "capture_of_a_carrier": {"charge_before": 0, "captures": "hole", "zero_phonon_line_eV": 2.48, "relaxation_energy_eV": 0.44, "mean_phonon_energy_meV": 92, "huang_rhys_factor": null, "classical_barrier_to_nonradiative_capture_eV": 2.36, "emission_peak_if_radiative_eV": 2.04, "emission_width_at_300_K_eV": 0.49}}, "structure": {"cell": {"a": 5.155, "c": 16.388}, "sites": [["Ag", "6a", 0, 0, 0], ["N", "6a", 0, 0, 0.2246], ["O", "18b", 0.1263, 0.3981, 0.3907]], "relaxed_in": "r²SCAN", "starting_structure": "a calculated one from the Materials Project"}, "ground_state": {"method": "r²SCAN", "program": "our DFT code", "energy_above_hull_meV_per_atom": 0, "magnetic_order": "none"}, "notes_on_the_results": {"notes": ["Aligned by the mean electrostatic potential, HSE06's valence-band top lies 0.92 eV below r²SCAN's, and its conduction-band bottom 0.50 eV above r²SCAN's, whose gap is 2.16 eV with the supercell's settings. Unless it is said below, a deep level stays put while those edges move, so its depth changes by that edge's shift.", "At a charge of +2, it has 6 O at 1.91 to 1.94 Å, where Ag had 6 O at 2.41 to 2.55 Å, and lies 0.3 Å off the site. At a charge of +1, with three unpaired electrons and 91% of the atoms' spin on one Co, it has 6 O at 2.05 to 2.14 Å, where Ag had 6 O at 2.41 to 2.55 Å, and lies 0.3 Å off the site. At a charge of 0, with two unpaired electrons and 83% of the atoms' spin on one Co, it has 6 O at 2.09 to 2.15 Å, where Ag had 6 O at 2.41 to 2.55 Å, and lies 0.3 Å off the site.", "By these energies the crystal can't form from N₂ and O₂ at 1000 K and 1 bar (−1.03 eV for N and −1.10 eV for O), so the growth that needs the least of those gases is taken, whether or not it is the best.", "At a charge of 0 the defect can capture a hole from the valence-band top, which frees 2.48 eV. The atoms then move, by 2.1 amu^½ Å in mass-weighted distance, and give 0.44 eV to phonons, so the emission peaks at 2.04 eV. Of that relaxation, 0.31 eV is the correction for the cell's size, mostly for the ions' polarisation beyond it. The motion and its forces are only those within the cell. By the forces that set off that motion, the phonons' mean energy is 92 meV, and so the Huang–Rhys factor is 4.8. That makes the band 0.47 eV wide at half its height in the cold, and 0.49 eV at 300 K. The two states' parabolas cross 2.4 eV up, which is the classical barrier to capture without light. Any error in HSE06's gap passes into these energies. Stiff modes rule the phonons' mean energy, and far softer ones the atoms' motion, so that Huang–Rhys factor can't be trusted. This isn't the light of a transition within Co's own d or f shells, which wasn't calculated. The hole is taken from its band's edge, though by this method it first traps itself in this crystal, by 0.73 eV, which would lower the zero-phonon line by as much. In our tests in GaN, this method's emission peaks were 0.15 to 0.9 eV too low.", "Where Co has a partly filled d or f shell, its levels are less sure, since r²SCAN misplaces such a shell. No run was made at a negative charge, since the search stops where PBEsol shows no level of the defect's own for more electrons, so such a state isn't ruled out.", "The level (+2/+1) lies inside r²SCAN's own valence band, and would leave the gap if it moved with that edge to HSE06's. By this method, the last hole at a charge of +2 is bound hardly more deeply, if at all, than one that traps itself in the perfect crystal, which gains 0.73 eV with its self-interaction avoided. So it may belong or pass to the host, and that charge may not be stable. Only the nearest neighbours are listed, so longer bonds may be left out. HSE06 often makes so wide a gap too narrow, by a few tenths of an eV or, in the widest, by over 2 eV, so levels may lie further from one edge or both than is given, and one just inside the true gap may be missed. The edges' error also passes into the formation energies of charged states, and of those with a shallow or localised carrier.", "Another form of this crystal is 4 meV per atom lower, so this one may be unstable to a distortion that this supercell can't hold."]}, "run_times": {"this_property": ["Our DFT code, r²SCAN single point (10 atoms, 108 k-points): 4 s on 4 vCPUs (AMD EPYC).", "Our DFT code, HSE06 single point with band energies (10 atoms, 108 k-points, bands at 1 k-point): 16 s on 16 vCPUs (AMD EPYC).", "Our DFT code, r²SCAN single point with band energies (10 atoms, 196 k-points, bands at 4 k-points): 11 s on 4 vCPUs (Intel Xeon).", "Our DFT code, r²SCAN DFPT Γ-point phonons, permittivity and Born charges with their ground state (10 atoms, 128 k-points, further k-points of its own for the field's response): 27 s on 4 vCPUs (AMD EPYC 9R45).", "pydefect, finite-size charge corrections, 23 runs: 1 to 4 s each on 4 vCPUs, summing to 52 s.", "Its runs, timed or not, include those on the perfect crystal, and any on an element, but not those behind its hull of competing phases."]}}